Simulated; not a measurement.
{"step": "acac* → CH3C(O)CC(CH3)O* + H*", "abbreviations": {"acac": "acetylacetonate, C5H7O2"}, "face": "CoSi₂(110)", "about": "Part of a network of reactions for the thermal atomic layer deposition of CoSi2 on itself. The slab was cut from the crystal at rev-vdW-DF2's lattice (a = 5.349 Å), and is 7.6 Å thick, with its lowest 60% of atoms held and Co and Si outermost. In rev-vdW-DF2 its surface energy is 16% above that of the lowest face that was tried, (111), at chemical potentials midway between those of the film's equilibria with its two neighbouring solids. In rev-vdW-DF2's tests of this slab with Cl, CO and an adatom, a finer k-mesh than the energies' moved an energy of adsorption by up to 0.03 eV (1.8%), a wider cell (where the site was the same) by 0.02 eV (1.3%), and more held layers by 0.03 eV (1.8%), where the percentages are of those energies' mean size.", "method": "Plane-wave PAW DFT in our DFT code. rev-vdW-DF2 made the structures and vibrations, from starts that learned potentials proposed, and r²SCAN+rVV10, optB88-vdW and RPBE are single points on those structures. optB88-vdW is close kin to rev-vdW-DF2, so their agreement shows little, and RPBE has no dispersion, so it binds large fragments too weakly. A star marks what is adsorbed. Each fragment is alone in its cell on a clean face, where a film that grows is crowded and rough. Energies are electronic, with no zero-point energy unless they say so. The slab is Co30Si60, with its lowest 54 atoms held, in a cell of 1.21 nm² by 25 Å, with a dipole correction. Its k-mesh is 2×2 shifted for structures and 3×3 shifted for energies, which are extrapolated from a Gaussian smearing of 0.2 eV. Each energy had a search for lower electronic states. rev-vdW-DF2's also tested for a magnet, and the other methods have spin only where it found one. Wavenumbers are with the slab held still, so by the reduced mass the stretch of a bond to one of its atoms is too low, by up to about half where that atom is much the lighter. Reactants and products are each at their lowest found, and apart, from runs that aren't among those timed here. Atoms count as bonded within 1.22 times the sum of their covalent radii plus 0.1 Å, and hollows of different stacking aren't told apart.", "search": "The learned potential PET-MAD began 18 scans and 40 guesses with the bonds half made, and refined the lowest, which it also tried at 24 other places. Another learned potential climbed from 32 copies of the lowest tops. DFT tried 2 of the lowest paths, and a lower one may exist. Moves between sites and conformers are taken to be faster than the step. One calculator jumped between all these structures, which is the likely cause of any warning on its trajectory's energy.", "known_errors": ["Against 15 barriers of small molecules on Ru, Rh, Ir and NiAl, derived from measurements (three are those of functionals that match molecular beams, one of them RPBE), the mean absolute error was 0.41 eV (46% of the mean size) in rev-vdW-DF2, 0.50 (55%) in r²SCAN+rVV10, 0.35 (39%) in optB88-vdW and 0.16 (18%) in RPBE. On average rev-vdW-DF2 put the 7 from the gas 0.56 eV (77%) too low, the 5 splittings on the surface 0.29 eV (31%) too low and the 3 recombinations 0.28 eV (22%) too high. In rev-vdW-DF2, 29 differences between them of over 0.2 eV (0.87 on average) were 58% off, and 86% had the right sign. So rev-vdW-DF2 missed our pass mark (0.2 eV and 25%, with differences under 50% off and 85% right in sign). RPBE met it. Trends between faces are barely tested. No measured case had a halogen, a precursor or a large ligand, or was on Mo or a silicide.", "A random 162 steps were searched again on PET-MAD alone, about three times as hard and from another seed. In rev-vdW-DF2 its top was over 0.1 eV lower (about 14% of a typical barrier) in 24, and that much higher in 11. Only 10 of the lower ones were converged saddles that lead to the products, and those were at most 0.5 eV lower.", "As a test of the program alone, VASP made r²SCAN+rVV10 single points on the same structures for 1099 steps of smaller fragments without spin. Its barriers differed from our DFT code's by a mean 0.004 eV (0.6% of their mean size), and by at most 0.03."], "outcome": "The top is a saddle that was converged on DFT's forces, with a negative curvature along its mode. DFT relaxations from its two sides gave the structures before and after it. Those could stop at 0.05 eV/Å, so either may be a shelf and no true minimum.", "top_above_the_reactants_eV": {"rev-vdW-DF2": 0.66, "r²SCAN+rVV10": 0.7, "optB88-vdW": 0.67, "RPBE": 0.73, "range": "0.07 eV, 10% of their mean size (0.04 eV without RPBE)"}, "reaction_energy_eV": {"rev-vdW-DF2": 0.21, "r²SCAN+rVV10": 0.15, "optB88-vdW": 0.2, "RPBE": 0.23, "range": "0.08 eV, 41% of their mean size (0.06 eV without RPBE)", "signs": "agree"}, "rates": {"about": "By transition-state theory, at kT/h over the highest in free energy of the top and the two sides, with no tunnelling, diffusion or count of equivalent paths. Where two fragments meet, a constant is per site, and is to be multiplied by both coverages. The adsorbate's atoms vibrate harmonically on a rigid slab, with imaginary modes and those under 50 cm⁻¹ raised to that, which understates the entropy of what is loosely bound.", "°C": [200, 300, 400], "forward": {"rev-vdW-DF2_zero_point_change_to_the_top_eV": -0.17, "rev-vdW-DF2_prefactor_over_the_top_at_300_°C_per_s": "2.1e+13", "log10_rate_constant_per_s": {"rev-vdW-DF2": [8.0, 9.1, 9.8], "r²SCAN+rVV10": [7.5, 8.6, 9.4], "optB88-vdW": [7.9, 8.9, 9.7], "RPBE": [7.3, 8.4, 9.2], "range": [0.7, 0.7, 0.6], "range_without_RPBE": [0.5, 0.5, 0.4]}}, "backward": {"rev-vdW-DF2_zero_point_change_to_the_top_eV": -0.04, "rev-vdW-DF2_prefactor_over_the_top_at_300_°C_per_s": "1.2e+13", "log10_rate_constant_per_s": {"rev-vdW-DF2": [8.7, 9.5, 10.1], "r²SCAN+rVV10": [7.6, 8.6, 9.3], "optB88-vdW": [8.5, 9.4, 10.0], "RPBE": [8.2, 9.1, 9.7], "range": [1.1, 0.9, 0.8], "range_without_RPBE": [1.1, 0.9, 0.8]}}}, "in_rev-vdW-DF2": {"apart": {"acac*": "C to 1 Si; O to 1 Si (×2); C to 1 Co (×2)", "CH3C(O)CC(CH3)O*": "O to 1 Si (×2); C to 1 Co and 1 Si; C to 1 Si", "H*": "H to 1 Co and 1 Si"}, "along_the_path": {"before": {"eV_against_the_top_on_the_structures_mesh": -0.65, "parting_C7–H8_Å": 1.15, "bonded": "O to 1 Si (×2); C to 1 Co; H to 1 Co; C to 1 Si"}, "top": {"eV_against_the_top_on_the_structures_mesh": 0.0, "parting_C7–H8_Å": 1.88, "bonded": "O to 1 Si (×2); C to 1 Co; H to 1 Co; C to 1 Si"}, "after": {"eV_against_the_top_on_the_structures_mesh": -0.31, "parting_C7–H8_Å": 2.84, "bonded": "O to 1 Si (×2); C to 1 Co and 1 Si; H to 1 Co and 1 Si; C to 1 Si"}}, "at_the_top": {"bonds_to_the_slab_Å": {"O6–Si(s)": [1.72], "C7–Co(s)": [2.02], "H8–Co(s)": [1.5], "C9–Si(s)": [1.92], "O14–Si(s)": [1.69]}, "own_bonds_Å": {"C1–C5": 1.49, "C5–O6": 1.38, "C5–C7": 1.36, "C7–C9": 1.52, "C9–C10": 1.52, "C9–O14": 1.45}, "bader_charge_e": -2.37, "bader_charges_e": {"C1": 0.04, "C5": 0.47, "O6": -1.32, "C7": -0.23, "C9": -0.12, "C10": 0.04, "O14": -1.29}, "work_function_eV": {"clean": 5.09, "with_it": 4.78}, "d_band_centre_of_the_bonded_atoms_when_clean_eV": -1.17, "largest_move_of_a_slab_atom_Å": 0.46, "wavenumbers_cm-1": "577i 97 118 137 170 187 210 230 252 275 294 339 358 434 465 563 613 632 697 789 834 938 999 1007 1027 1064 1142 1173 1348 1354 1407 1415 1425 1430 1502 1901 2931 2932 2975 2998 3014 3067", "structure_Å": "C1 0.00 0.00 3.12; H2 -0.25 -0.61 4.01; H3 -0.06 1.06 3.38; H4 1.04 -0.24 2.85; C5 -0.93 -0.36 2.01; O6 -0.77 -1.64 1.56; C7 -1.90 0.41 1.44; H8 -3.46 -0.62 1.54; C9 -1.97 1.92 1.60; C10 -2.73 2.44 2.81; H11 -2.85 3.53 2.75; H12 -3.72 1.97 2.87; H13 -2.17 2.19 3.73; O14 -0.68 2.57 1.54; Si(s) -1.45 -1.84 -0.01; Co(s) -3.21 -0.31 0.09; Si(s) -2.86 2.04 -0.10; Si(s) -0.03 2.88 0.01"}}, "doubts": ["Some of these results are doubtful; see the notes after them."], "notes_on_the_results": {"doubts": ["CH3C(O)CC(CH3)O* moves distant atoms of the slab by up to 0.45 Å, so its energy may include a change of the face itself."]}, "run_times": ["a search for a fragment's poses with the learned potential PET-MAD (104 atoms): 932 s on 16 vCPUs (Intel Xeon).", "a search for a step's saddles with the learned potential PET-MAD (104 atoms): 746 s on 16 vCPUs (AMD EPYC).", "rev-vdW-DF2 search for a saddle and its ends in our DFT code, with the learned potential PET-MAD choosing the steps (104 atoms): 1,263 s on 16 vCPUs (Intel Xeon).", "rev-vdW-DF2 relaxation of a slab in our DFT code (90 atoms): 25 s on 16 vCPUs (AMD EPYC).", "rev-vdW-DF2 single point on a slab in our DFT code, with a search for lower electronic states, 3 runs (90 to 104 atoms): 59 to 470 s each on 16 vCPUs (AMD EPYC, Intel Xeon).", "r²SCAN+rVV10 single point on a slab in our DFT code, with a search for lower electronic states, 2 runs (90 to 104 atoms): 132 to 222 s each on 16 vCPUs (AMD EPYC, Intel Xeon).", "optB88-vdW single point on a slab in our DFT code, with a search for lower electronic states, 2 runs (90 to 104 atoms): 60 to 154 s each on 16 vCPUs (AMD EPYC, Intel Xeon).", "RPBE single point on a slab in our DFT code, with a search for lower electronic states, 2 runs (90 to 104 atoms): 38 to 113 s each on 16 vCPUs (AMD EPYC, Intel Xeon).", "searches for saddles and their ends with a learned potential, and not DFT (104 atoms): 19 s on one shared H100.", "rev-vdW-DF2 force constants of an adsorbate by finite differences in our DFT code, 3 runs (104 atoms): 416 to 501 s each on 16 vCPUs (AMD EPYC, Intel Xeon)."]}